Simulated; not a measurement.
{"formula": "MnCu8", "space_group": "I4/mmm", "property": "magnetic moments under pressure", "method": {"name": "r²SCAN, from cells of slightly less and more volume with the shape and atoms relaxed, at 0 K", "program": "dft", "known_error": "In our tests of r²SCAN on three strongly magnetic metals, the net moment's fall with pressure was within 12% of the measured one in two of them, but three times too small in YFe₂, and in 29 crystals whose d ln m/d ln V was 1 or more, another meta-GGA found no magnetic order in half, and typically differed by a factor of two in the rest."}, "notes": ["The remaining notes are on the crystal's structure and ground state.", "r²SCAN can give a metal moments that are too large, or that the real one lacks, and can choose the wrong order."], "structure": {"cell": {"a": 7.67, "c": 3.621}, "sites": [["Mn", "2a", 0, 0, 0], ["Cu", "8h", 0.3306, 0.3306, 0], ["Cu", "8i", 0.3358, 0, 0]], "relaxed_in": "r²SCAN", "starting_structure": "a calculated one from the Alexandria database"}, "values": {"log_moment_slope_with_log_volume": 0.3, "hydrostatic_bulk_modulus_GPa": 150}, "ground_state": {"method": "r²SCAN", "program": "dft", "energy_above_hull_meV_per_atom": 20, "magnetic_order": "antiferromagnetic"}, "notes_on_the_results": {"notes": ["With 2% less and more volume (steps of 0.02 in ln V), and the shape and atoms relaxed, in the same magnetic order, the pressure changes by +3.15 and −2.85 GPa, which is a bulk modulus of 150 GPa. Each 1% of volume changes a by 0.34% and c by 0.32%.", "The integral of the spin density's size, which is 0.53 μB per atom, changes by −0.62% when squeezed and by +0.59% when stretched, so d ln m/d ln V is 0.30."]}, "run_times": {"this_property": ["r²SCAN relaxation in a fixed cell, 7 runs (18 atoms, 400 k-points, spin-polarised): from 17 s (3 steps) to 51 s (1 step) on 16 vCPUs, summing to 3.5 min."]}}